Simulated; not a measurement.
{"formula": "Sr2LaIrO6", "space_group": "R-3", "property": "a calculation that gave no result", "of": {"calculation": "magnetocrystalline anisotropy", "settings": {"functional": "r2SCAN", "self-consistent": false}}, "method": {"name": "magnetocrystalline anisotropy, for the crystal as relaxed in r²SCAN", "program": "dft"}, "notes": ["The remaining notes are on the crystal's structure and ground state.", "Without a U, r²SCAN can turn an insulating oxide or halide with moments into a metal.", "The magnetic orders were compared without spin–orbit coupling, which is strong on Ir, and can change which is lowest.", "r²SCAN can give a metal moments that are too large, or that the real one lacks, and can choose the wrong order."], "caution": "The crystal's structure or ground state is in some doubt; see the notes after the results.", "structure": {"cell": {"a": 6.058, "c": 13.977}, "sites": [["Sr", "6c", 0, 0, 0.2637], ["La", "3a", 0, 0, 0], ["Ir", "3b", 0, 0, 0.5], ["O", "18f", 0.0402, 0.4351, 0.2467]], "relaxed_in": "r²SCAN", "starting_structure": "a calculated one, made by putting other elements into a structure from the Materials Project or the Crystallography Open Database and relaxing it with the learned potential PET-OMat"}, "ground_state": {"method": "r²SCAN", "program": "dft", "energy_above_hull_meV_per_atom": 40, "magnetic_order": "ferromagnetic"}, "notes_on_the_results": {"notes": ["The anisotropy is not settled, since the spins' response to spin–orbit coupling could not be solved.", "The remaining notes are on the crystal's structure and ground state.", "Another structure of this formula, one built by analogy with a form of Sr₂CeIrO₆, in space group P2_1/c, lies 6 meV per atom below the crystal.", "The Ir ions lie on a symmetry axis and, by a rough count from the net moment, may have their d level partly filled. Uniform strains that split it led to no clearly lower state, but no run started from a Jahn–Teller distortion that alternates from ion to ion. So r²SCAN could have missed a gap that needs such a distortion, or an order of the orbitals or charges.", "Spin–orbit coupling takes the ground state's density of states at the Fermi level from 0.17 to 0.20 per eV per atom.", "By the formula's charges, its Ir has four 5d electrons, and in an octahedron spin–orbit coupling usually leaves such an ion with no moment (J = 0). So the real crystal may well have no moments on Ir, and no order of them. In our tests K₂OsBr₆ and Ba₂YIrO₆ kept their moments even with the coupling, though both are really non-magnetic (Warzanowski et al., doi:10.1103/PhysRevB.108.125120, 2023; and Hammerath et al., arXiv:1707.06027, 2017)."]}, "run_times": {"this_calculation": ["r²SCAN single point with force-theorem magnetic anisotropy, stopped by an error (10 atoms, 7×7×7 k-mesh, spin-polarised): 54 s on 16 vCPUs (AMD EPYC)."]}}